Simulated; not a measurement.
{"formula": "CrRh4Ga3", "space_group": "R-3m", "property": "magnetic moments under pressure", "method": {"name": "r²SCAN, from cells of slightly less and more volume with the shape and atoms relaxed, at 0 K", "program": "dft", "known_error": "In our tests of r²SCAN on three strongly magnetic metals, the net moment's fall with pressure was within 12% of the measured one in two of them, but three times too small in YFe₂, and in 29 crystals whose d ln m/d ln V was 1 or more, another meta-GGA found no magnetic order in half, and typically differed by a factor of two in the rest."}, "notes": ["The remaining notes are on the crystal's structure and ground state.", "r²SCAN can give a metal moments that are too large, or that the real one lacks, and can choose the wrong order."], "caution": "The crystal's structure or ground state is in some doubt; see the notes after the results.", "structure": {"cell": {"a": 4.261, "c": 20.767}, "sites": [["Cr", "3a", 0, 0, 0], ["Rh", "6c", 0, 0, 0.1268], ["Rh", "6c", 0, 0, 0.3782], ["Ga", "3b", 0, 0, 0.5], ["Ga", "6c", 0, 0, 0.2543]], "relaxed_in": "r²SCAN", "starting_structure": "a guess, made by putting other elements into another crystal's structure, and relaxing or resizing it with learned potentials"}, "values": {"log_moment_slope_with_log_volume": 0.73, "hydrostatic_bulk_modulus_GPa": 205}, "ground_state": {"method": "r²SCAN", "program": "dft", "energy_above_hull_meV_per_atom": 0, "magnetic_order": "antiferromagnetic"}, "notes_on_the_results": {"notes": ["With 2% less and more volume (steps of 0.02 in ln V), and the shape and atoms relaxed, in the same magnetic order, the pressure changes by +4.31 and −3.90 GPa, which is a bulk modulus of 205 GPa. Each 1% of volume changes a by 0.34% and c by 0.33%.", "The integral of the spin density's size, which is 0.48 μB per atom, changes by −1.45% when squeezed and by +1.46% when stretched, so d ln m/d ln V is 0.73.", "The remaining notes are on the crystal's structure and ground state.", "In its magnetic order, a distortion strains the crystal by up to 0.2%, which is averaged out in the structure that is given."]}, "run_times": {"this_property": ["r²SCAN relaxation in a fixed cell, 9 runs (16 atoms, 432 k-points, spin-polarised): from 37 s (1 step) to 67 s (3 steps) on 16 vCPUs (AMD EPYC), summing to 7.8 min."]}}